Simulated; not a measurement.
{"formula": "RbTi2(PO4)3", "space_group": "R-3c", "property": "refractive index and optical absorption", "method": {"name": "r²SCAN by independent particles, moved to HSE06's gap, without excitons, local fields, phonons or spin–orbit coupling", "program": "dft", "known_error": "In our tests on 54 crystals with direct gaps over 1.2 eV, it missed the refractive index measured below the gap by 3% on average, while Abbe numbers were about a quarter too high, and absorption near the edge was often only half the measured."}, "notes": ["The onsets share the error of HSE06's gap. In our tests on 35 oxides of early transition metals to which it gave over 4 eV, HSE06's gap was always wider than the measured one, mostly an edge of absorption, by 1.0 eV on average.", "Coordinates of k are in the reciprocal axes of the conventional cell.", "The remaining notes are on the crystal's structure and ground state.", "In a wide-gap oxide of Ti, V, Nb, Ta, Mo or W, the gap in r²SCAN is typically 0 to 15% below the measured edge of absorption, by our tests."], "structure": {"cell": {"a": 8.335, "c": 23.659}, "sites": [["Rb", "6b", 0, 0, 0], ["Ti", "12c", 0, 0, 0.1511], ["P", "18e", 0.2794, 0, 0.25], ["O", "36f", 0.0314, 0.2011, 0.898], ["O", "36f", 0.0657, 0.2121, 0.1995]], "relaxed_in": "r²SCAN", "starting_structure": "a measured one from the Crystallography Open Database"}, "values": {"refractive_index_at_long_wavelengths": 1.83, "electronic_permittivity": 3.33, "refractive_index_at_589_nm": 1.87, "refractive_index_at_589_nm_by_polarisation": {"across c": 1.86, "along c": 1.9}, "birefringence_at_long_wavelengths": 0.031, "birefringence_at_589_nm": 0.033, "abbe_number": 23, "onset_of_direct_absorption_at_1_per_μm_eV": 4.56, "onset_above_band_gap_eV": 0.11, "onset_of_direct_absorption_at_10_per_μm_eV": 4.67, "direct_absorption_at_589_nm_per_μm": 0, "efficiency_of_an_ideal_solar_cell_0.5_μm_thick_by_direct_absorption_percent": 0.0}, "ground_state": {"method": "r²SCAN", "program": "dft", "energy_above_hull_meV_per_atom": 0, "magnetic_order": "none"}, "notes_on_the_results": {"notes": ["Every transition is moved up by 1.27 eV, which makes the least direct gap 4.48 eV, as in HSE06. The band gap in HSE06 is 4.45 eV, and without phonons nothing is absorbed between the two.", "The transition across r²SCAN's least direct gap, at a point near k = (0, 0, 0.63), is forbidden or nearly so: its Kane energy 2|p|²/m is under 0.01 eV. The first transition at that point whose mean Kane energy is 1 eV or more lies 0.54 eV higher.", "The polarisations' onsets lie close together: their spread, from where one reaches 1 per μm to where all do, is 0.03 eV.", "Up to 11 eV, the mean ε₂, smoothed, has peaks of 5.6 at 5.3 eV, 2.2 at 7.0 eV, 1.6 at 8.7 eV and 1.4 at 10.0 eV."]}, "run_times": {"this_property": ["HSE06 single point with band energies (36 atoms, 16 k-points, bands at 5 k-points): 46 s on 16 vCPUs (AMD EPYC).", "r²SCAN single point with independent-particle optics, 2 runs (36 atoms, 50 k-points): 33 s (1 k-point for the optics, 76 empty bands) and 12 min (124 empty bands) on 4 vCPUs (AMD EPYC).", "Together these used 63 vCPU-minutes."]}}